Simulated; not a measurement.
{"formula": "CuGe2SiAs4", "space_group": "Fmm2", "property": "relaxed structure and formation energy", "method": {"name": "r²SCAN", "program": "dft", "known_error": "On compounds other than oxides and halides in our tests, it missed measured formation enthalpies by 0.06 eV per atom and volumes by 1.6% on average. Its competing phases and elements may have used any of our builds. Put on one zero, their energies agreed within 0.13 meV per atom in nine of ten, but about one magnetic run in fifty ended in another state."}, "notes": ["A learned potential took the relaxation's first steps, and DFT finished it. No distortion of lower symmetry was looked for, except any that an order of spins or orbitals brings, so the crystal may be unstable against one.", "The hull is built from a list of measured and predicted phases of these elements, in the same method. Most of those were relaxed by a learned potential and then loosely by DFT, which in a few left the potential's cell as it was.", "In our tests the cohesive energies of 22 transition metals missed by 0.4 eV per atom on average, and a compound carries its elements' errors in proportion.", "The states at the Fermi level are averaged over about 0.1 eV.", "A label such as As1 counts that element's sites, in the structure's order.", "Our list of phases has no other structure of this formula, so none was compared."], "structure": {"cell": {"a": 7.872, "b": 8.383, "c": 10.699}, "sites": [["Cu", "4a", 0, 0, 0], ["Ge", "8b", 0.25, 0.25, 0.2466], ["Si", "4a", 0, 0, 0.5006], ["As", "8c", 0, 0.2501, 0.8896], ["As", "8d", 0.2488, 0, 0.1225]], "relaxed_in": "r²SCAN", "before_relaxation": {"source": "a calculated one from the Alexandria database", "space_group": "Fmm2", "cell": {"a": 8.042, "b": 8.318, "c": 11.063}, "sites": [["Cu", "4a", 0, 0, 0], ["Ge", "8b", 0.25, 0.25, 0.2482], ["Si", "4a", 0, 0, 0.4999], ["As", "8c", 0, 0.2496, 0.8877], ["As", "8d", 0.2492, 0, 0.118]]}}, "values": {"formation_energy_eV_per_atom": -0.007, "energy_above_hull_meV_per_atom": 73, "cohesive_energy_eV_per_atom": 3.48, "band_gap_eV": 0.0, "states_at_fermi_level_per_eV_per_atom": 0.24, "unenhanced_sommerfeld_coefficient_mJ_per_K2_per_mol_of_atoms": 0.56, "density_g_per_cm3": 5.05, "volume_Å3_per_atom": 22.06, "magnetic_order": "none", "dimensions_of_bonding": 3, "is_polar": true, "nearest_neighbours_Å": {"Cu–As": 2.36, "Si–As": 2.37, "Ge–As": 2.48}, "neighbours": {"Cu": "4 As (2 at 2.36 and 2 at 2.41 Å) [CuAs₄ tetrahedron, angles 106 to 121°]", "Ge": "4 As (2 at 2.48 and 2 at 2.49 Å) [GeAs₄ tetrahedron, angles 104 to 115°]", "Si": "4 As (2 at 2.37 and 2 at 2.41 Å) [SiAs₄ tetrahedron, angles 106 to 121°]", "As1": "1 Cu at 2.41 Å, 1 Si at 2.41 Å and 2 Ge at 2.49 Å", "As2": "1 Cu at 2.36 Å, 1 Si at 2.37 Å and 2 Ge at 2.48 Å"}, "shortest_distances_of_other_pairs_Å": {"Ge–Si": 3.9, "Cu–Ge": 3.9, "Cu–Si": 3.94, "Ge–Ge": 3.94}, "lowest_mixture_of_other_formulas": [{"formula": "GeAs", "space_group": "C2/m", "share_of_atoms": 0.333, "formation_energy_eV_per_atom": -0.061, "structure_is_from": "the Materials Project"}, {"formula": "SiAs2", "space_group": "Pbam", "share_of_atoms": 0.312, "formation_energy_eV_per_atom": -0.113, "structure_is_from": "the Materials Project"}, {"formula": "CuGe2As3", "space_group": "Cc", "share_of_atoms": 0.25, "formation_energy_eV_per_atom": -0.064, "structure_is_from": "Alexandria"}, {"formula": "Cu4Si", "space_group": "P2_13", "share_of_atoms": 0.104, "formation_energy_eV_per_atom": -0.081, "structure_is_from": "our own calculations"}], "energy_above_that_mixture_meV_per_atom": 73}, "notes_on_the_results": {"notes": ["Through its 4 As, Cu shares corners with 8 Ge and 4 Si. Through its 4 As, Ge shares corners with 4 Cu, 4 Ge (Ge–As–Ge 104 to 115°) and 4 Si. Through its 4 As, Si shares corners with 4 Cu and 8 Ge.", "The formation energy is relative to fcc Cu, diamond Ge, diamond Si and black As (not its usual form).", "No moments survive from a start with parallel spins."]}, "run_times": {"relaxation_and_ground_state": ["The learned potential PET-MAD, first guess at the structure, which DFT may not use (8 atoms): 12 s on 4 vCPUs (AMD EPYC).", "r²SCAN single point, 4 runs (8 atoms): from 16 s (4×4×4 k-mesh, spin-polarised) to 41 s (576 k-points) on 4 vCPUs (AMD EPYC), summing to 98 s.", "r²SCAN relaxation (8 atoms, 245 k-points, 10 steps): 21 s on 16 vCPUs (AMD EPYC).", "r²SCAN single point with band energies (8 atoms, 245 k-points, bands at 213 k-points): 16 s on 16 vCPUs (AMD EPYC).", "Together these used 17 vCPU-minutes."]}}